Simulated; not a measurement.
{"formula": "Na2HBO2", "space_group": "Cmcm", "property": "effective masses", "method": {"name": "r²SCAN without spin–orbit coupling or phonons, as the bare bands' conductivity masses, averaged over each edge's carriers at 300 K", "program": "The DFT code and BoltzTraP2 26.3.1", "known_error": "We have no test on bands as narrow as its holes', whose masses depend strongly on the functional, and whose real carriers often hop as small polarons, while in our tests the electrons' masses of 12 semiconductors were 8% off HSE06's."}, "notes": ["A carrier's mass is the harmonic mean over directions.", "The distance to the next band is the least at one k-point, among the states within 0.1 eV of the edge.", "Coordinates of k are in the reciprocal axes of the conventional cell.", "The remaining notes are on the crystal's structure and ground state.", "The gap in r²SCAN is typically 20 to 30% too narrow, by our tests."], "values": {"electron_mass_mₑ": 1.1, "electron_masses_by_direction_mₑ": {"along b": 0.67, "along c": 1.3, "along a": 1.8}, "electron_density_of_states_mass_mₑ": 1.8, "effective_density_of_conduction_states_at_300_K_per_cm3": 6.3e+19, "conduction_bottom_at": "near k = (0, 0.4, 0)", "distance_to_the_next_conduction_band_eV": 0.38, "hole_mass_mₑ": 9.7, "hole_masses_by_direction_mₑ": {"along b": 6.6, "along c": 8.6, "along a": 23}, "hole_density_of_states_mass_mₑ": 23, "effective_density_of_valence_states_at_300_K_per_cm3": 2.8e+21, "valence_top_at": "near k = (0, 0, 0.22)", "distance_to_the_next_valence_band_eV": 0.14}, "structure": {"cell": {"a": 10.089, "b": 5.584, "c": 4.825}, "sites": [["Na", "8g", 0.1592, 0.1859, 0.25], ["H", "4c", 0, 0.4522, 0.25], ["B", "4c", 0, 0.6762, 0.25], ["O", "8g", 0.1209, 0.7793, 0.25]], "relaxed_in": "r²SCAN", "starting_structure": "a calculated one from the Alexandria database"}, "ground_state": {"method": "r²SCAN", "program": "dft", "energy_above_hull_meV_per_atom": 72, "magnetic_order": "none"}, "run_times": {"this_property": ["r²SCAN single point with band energies, 3 runs (12 atoms, 72 k-points): from 6 s (bands at 2 k-points) to 16 s (bands at 72 k-points) on 4 vCPUs (Intel Xeon), summing to 30 s.", "r²SCAN single point with band energies, 4 runs (12 atoms, 72 k-points): from 7 s (bands at 293 k-points) to 8 s (bands at 320 k-points) on 16 vCPUs (Intel Xeon), summing to 29 s.", "BoltzTraP2, band interpolation and Boltzmann transport (12 atoms, 6 bands, 622 irreducible k-points): 28 s on 4 vCPUs (Intel Xeon).", "Together these used 12 vCPU-minutes."]}}